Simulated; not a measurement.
{"formula": "BaNiF6", "space_group": "R-3m", "property": "spin–orbit splittings at the band edges", "method": {"name": "r²SCAN with spin–orbit coupling", "program": "dft", "known_error": "In our tests on 11 semiconductors with no atom heavier than tellurium, r²SCAN's split-off energies were typically 5% under the measured ones (in Carrier and Wei, arXiv:cond-mat/0403409), while its gaps are usually too narrow, and its spin splittings have had only one test against measurement (Sakano et al., arXiv:1205.3005)."}, "notes": ["The bands, and so the gap, were made self-consistent with spin–orbit coupling, with no atom moved.", "The crystal has an inversion, which with time reversal keeps every level twofold, so no band's spins are split.", "Coordinates of k are in the reciprocal axes of the conventional cell.", "The remaining notes are on the crystal's structure and ground state.", "In a compound of low-spin Fe, Co or Ni without moments, the gap in r²SCAN+U can be too wide as well as too narrow."], "caution": "The crystal's structure or ground state is in some doubt; see the notes after the results.", "values": {"r²SCAN_gap_without_the_coupling_eV": 2.2, "r²SCAN_gap_with_the_coupling_eV": 2.19, "valence_top_at": "zone-boundary point k = (0.5, 0.5, 0)", "conduction_bottom_at": "Γ", "valence_spin_splitting_meV": 0, "valence_spin_splitting_coefficient_α_eV_Å": 0, "conduction_spin_splitting_meV": 0, "conduction_spin_splitting_coefficient_α_eV_Å": 0}, "structure": {"cell": {"a": 7.32, "c": 6.965}, "sites": [["Ba", "3a", 0, 0, 0], ["Ni", "3b", 0, 0, 0.5], ["F", "18h", 0.1126, 0.8874, 0.6517]], "relaxed_in": "r²SCAN+U (U = 2.4 eV on Ni)", "starting_structure": "a calculated one from the Materials Project"}, "ground_state": {"method": "r²SCAN+U", "program": "dft", "energy_above_hull_meV_per_atom": 0, "magnetic_order": "none"}, "notes_on_the_results": {"notes": ["Without the coupling, neither edge is a threefold level that lies clear of the other bands, so no split-off energy is given.", "The remaining notes are on the crystal's structure and ground state.", "Learned potentials relaxed some other structures of this formula and put them higher, and DFT didn't calculate them, so one may still be lower."]}, "run_times": {"this_property": ["r²SCAN single point, 2 runs (8 atoms): 3 s (100 k-points) and 6 s (325 k-points) on 4 vCPUs.", "r²SCAN single point with band energies, 2 runs (8 atoms, 100 k-points): 4 s (bands at 8 k-points) and 7 s (bands at 83 k-points) on 4 vCPUs (Intel Xeon).", "r²SCAN+SOC single point with band energies (8 atoms, 100 k-points, with a search for the band edges): 18 s on 16 vCPUs (AMD EPYC).", "Together these used 6.1 vCPU-minutes."]}}